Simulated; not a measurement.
{"formula": "C6H6NO5P", "space_group": "Fdd2", "property": "spin–orbit splittings at the band edges", "method": {"name": "r²SCAN with spin–orbit coupling", "program": "dft", "known_error": "In our tests on 11 semiconductors with no atom heavier than tellurium, r²SCAN's split-off energies were typically 5% under the measured ones (in Carrier and Wei, arXiv:cond-mat/0403409), while its gaps are usually too narrow, and its spin splittings have had only one test against measurement (Sakano et al., arXiv:1205.3005)."}, "notes": ["The bands, and so the gap, were made self-consistent with spin–orbit coupling, with no atom moved.", "Coordinates of k are in the reciprocal axes of the conventional cell.", "The remaining notes are on the crystal's structure and ground state.", "In a crystal of molecules, the gap in r²SCAN+rVV10 was typically 35 to 45% narrower than by G₀W₀ in our tests."], "structure": {"cell": {"a": 19.426, "b": 28.928, "c": 5.133}, "sites": [["C", "16b", 0.0037, 0.0899, 0], ["C", "16b", 0.0529, 0.0831, 0.2202], ["C", "16b", 0.0723, 0.121, 0.3674], ["C", "16b", 0.0798, 0.0398, 0.2828], ["C", "16b", 0.1067, 0.3242, 0.8795], ["C", "16b", 0.1255, 0.0349, 0.4903], ["H", "16b", 0.0359, 0.2487, 0.1741], ["H", "16b", 0.045, 0.4444, 0.233], ["H", "16b", 0.0544, 0.1559, 0.3313], ["H", "16b", 0.0648, 0.0099, 0.1692], ["H", "16b", 0.0713, 0.3242, 1.0433], ["H", "16b", 0.1195, 0.3957, 0.9181], ["P", "16b", 0.0908, 0.2283, 0.8266], ["O", "16b", 0.0085, 0.4488, 0.3746], ["O", "16b", 0.0208, 0.3725, 0.4465], ["O", "16b", 0.0261, 0.2196, 0.6769], ["O", "16b", 0.0797, 0.2308, 0.129], ["O", "16b", 0.1008, 0.4444, 0.027], ["N", "16b", 0.1161, 0.1153, 0.5654]], "relaxed_in": "r²SCAN+rVV10", "starting_structure": "a measured one from the Crystallography Open Database"}, "values": {"r²SCAN_gap_without_the_coupling_eV": 3.56, "r²SCAN_gap_with_the_coupling_eV": 3.56, "valence_top_at": "near k = (0.94, 0.94, 0.39)", "conduction_bottom_at": "near k = (0.97, 0.97, 0.03)", "valence_spin_splitting_meV": 0, "conduction_spin_splitting_meV": 0}, "ground_state": {"method": "r²SCAN+rVV10", "program": "dft", "energy_above_hull_meV_per_atom": 198, "magnetic_order": "none"}, "notes_on_the_results": {"notes": ["Without the coupling, neither edge is a threefold level that lies clear of the other bands, so no split-off energy is given.", "Spins at the valence edge: the band's two branches lie within 1 meV of each other. The edge is a valley away from the k-points at which time reversal makes them meet, so it has no linear coefficient.", "Spins at the conduction edge: the band's two branches lie within 1 meV of each other. At the zone-boundary point k = (1, 1, 0) the level is fourfold, or nearly, so no one linear coefficient describes it."]}, "run_times": {"this_property": ["r²SCAN single point, 2 runs (76 atoms): 17 s (20 k-points) and 38 s (81 k-points) on 16 vCPUs (Intel Xeon).", "r²SCAN single point with band energies, 3 runs (76 atoms, 20 k-points): from 28 s (bands at 57 k-points) to 64 s (bands at 46 k-points) on 16 vCPUs, summing to 2.1 min.", "r²SCAN+SOC single point with band energies (76 atoms, 20 k-points, with a search for the band edges over many further k-points): 4.3 min on 16 vCPUs (Intel Xeon).", "Together these used 2.0 vCPU-hours."]}}